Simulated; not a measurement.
{"formula": "MnSO4", "space_group": "Cmcm", "property": "relaxed structure and ground state", "method": {"name": "r²SCAN", "program": "dft", "in_general": "The crystal is relaxed with density functional theory in a plane-wave PAW code, using r²SCAN, a meta-GGA functional, with spin. DFT starts from a learned potential's guess (PET-MAD or PET-OMat) where that lies near the starting structure, and from the starting structure too where the guess goes far. A few collinear magnetic orders are tried wherever a moment survives, and the relaxation keeps the starting symmetry unless such an order lowers it. All this is at 0 K, for perfectly ordered crystals, without zero-point energy, spin–orbit coupling, a Hubbard U or long-range dispersion forces."}, "structure": {"cell": {"a": 5.289, "b": 8.065, "c": 6.779}, "sites": [["Mn", "4a", 0, 0, 0], ["S", "4c", 0, 0.3526, 0.25], ["O", "8f", 0, 0.2529, 0.0699], ["O", "8g", 0.2302, 0.4613, 0.25]], "relaxed_in": "r²SCAN", "starting_structure": "a measured one from the Crystallography Open Database", "before_relaxation": {"space_group": "Cmcm", "cell": {"a": 5.267, "b": 8.046, "c": 6.848}, "sites": [["Mn", "4a", 0, 0, 0], ["S", "4c", 0, 0.35, 0.25], ["O", "8f", 0, 0.25, 0.058], ["O", "8g", 0.25, 0.469, 0.25]]}}, "values": {"volume_Å3_per_atom": 12.05, "density_g_per_cm3": 3.47, "formation_energy_eV_per_atom": -1.727, "cohesive_energy_eV_per_atom": 4.65, "band_gap_eV": 3.69, "least_direct_gap_eV": 3.74, "magnetic_order": "antiferromagnetic", "net_spin_moment_μB_per_formula_unit": 0.0, "largest_atomic_spin_moment_μB": 4.2}, "measured": ["Measured at an unlisted temperature: a = 5.267 Å, b = 8.046 Å and c = 6.848 Å (Neues Jahrbuch für Mineralogie. Monatshefte, page 210, 1958; COD 1538523). The relaxed volume is 0.4% smaller. In the measured cell, the relaxed fractional coordinates put every atom within 0.13 Å of its measured place. One S atom's 4 nearest O in the measured crystal lie at a mean of 1.58 Å, and in the relaxed one the same atoms lie at a mean of 1.48 Å. Either the calculation or the measurement may be at fault, since published coordinates are often much less sure than the cell."], "notes_on_the_results": {"notes": ["Relaxed MnSO₄: space group Cmcm, 12 atoms in the primitive cell, 12.05 Å³ per atom, 3.47 g/cm³", "Neighbours: Mn has 6 O (2 at 2.09 and 4 at 2.24 Å) [MnO₆ octahedron, angles 79 to 101°]. S has 4 O (2 at 1.46 and 2 at 1.50 Å). O1 has 1 S at 1.46 Å and 1 Mn at 2.09 Å (S–O–Mn 136°). O2 has 1 S at 1.50 Å and 2 Mn at 2.24 Å. The shortest Mn–Mn distance is 3.39 Å.", "Formation energy: −1.727 eV per atom, from antiferromagnetic δ-Mn (space group Im-3m, lower in r²SCAN than its usual form), orthorhombic S₈ (space group Fddd) and O₂ molecules.", "Cohesive energy: 4.65 eV per atom, from free atoms. The elements' own are Mn 3.23, S 2.95, O 2.84. The calculated values leave out spin–orbit coupling, which hardly changes the cohesive energy of this crystal. That estimate has only the changes in the elements' own cohesive energies.", "Magnetism: antiferromagnetic, with no net moment. Spins are opposed in all of the Mn–Mn pairs at 3.39 Å and in none at 4.82 Å. The spins form alternating (001) layers, 3.4 Å apart. The moments within atomic spheres, whose radii are about 0.4 of each atom's shortest bond and so grow with it, are Mn ±4.20 μB.", "This is the lowest state found from nine collinear starts. On the structure relaxed from parallel spins, rougher runs with fewer k-points give the states these energies in meV per Mn, by the share of Mn–Mn pairs that are opposed: this order (all at 3.40 Å and none at 4.82 Å), −9.4; all at 3.40 Å and half at 4.82 Å, −8.0; half at 3.40 Å and half at 4.82 Å, −7.1; none at 3.40 Å and all at 4.82 Å, −6.7; parallel, 0. With each relaxed and with the full k-points, this state lies 9.6 meV per Mn below parallel spins. In the rougher runs, another order has nearly this one's energy, and a gap in r²SCAN that is about 0.5 eV narrower. The list leaves out further states, from −6.0 up.", "Band gap (r²SCAN): 3.69 eV, indirect, from the zone-boundary point k = (0.5, 0.5, 0.5) to the zone-boundary point k = (0, 1, 0.5). The least direct gap is 3.74 eV, at the zone-boundary point k = (0, 1, 0.5). Here k is in the reciprocal axes of the conventional cell."]}, "run_times": {"this_calculation": ["r²SCAN single point, 13 runs (spin-polarised): from 5 s (12 atoms, 48 k-points, light settings) to 14 s (12 atoms, 288 k-points) on 4 vCPUs (AMD EPYC), summing to 1.8 min.", "r²SCAN single point (12 atoms, 288 k-points, spin-polarised): 6 s on 16 vCPUs (AMD EPYC).", "r²SCAN relaxation (12 atoms, 60 k-points, spin-polarised, 7 steps): 13 s on 4 vCPUs (AMD EPYC).", "r²SCAN relaxation (12 atoms, 288 k-points, spin-polarised, 5 steps): 16 s on 16 vCPUs (Intel Xeon).", "r²SCAN single point with band energies, 2 runs (12 atoms, 288 k-points, spin-polarised): 12 s (bands at 76 k-points) and 16 s (bands at 126 k-points) on 16 vCPUs (Intel Xeon).", "Together these used 21 vCPU-minutes."]}}